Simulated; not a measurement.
{"formula": "CaHfS3", "space_group": "Pnma", "property": "point defect", "of": {"defect": "Hf vacancy"}, "method": {"name": "HSE06 supercell at one k-point, with the atoms held where r²SCAN left them after a search in PBEsol, and corrected for its size", "program": "VASP 6.6.1, with our DFT code for the band gap and the permittivities, and pydefect 0.10.1 for the correction", "known_error": "This sort of defect wasn't checked systematically, but donors' levels deeper than 0.1 eV were 0.3 eV from measured ones on average, and anion vacancies' 0.5 eV."}, "notes": ["Charges from +4 to −4 were calculated, in a supercell of 60 atoms whose images lie 9.6 Å apart. There, at one mean-value k-point, away from Γ, VASP relaxed 70 defect structures with PBEsol, and then, with r²SCAN, the best at each charge that the defect held. A relaxation stops, often at its first step in the second functional, once it is predicted to gain under 4 meV more in the first or 8 meV in the second, and that gain is counted. One that runs out of steps may have up to 50 meV left. The size correction (after Kumagai and Oba) uses a static permittivity of 32 to 34 by axis.", "At a charge of −2 or above, the vacancy's holes can bond the anions around it in many ways. So further starting structures brought those anions together, or moved one towards the empty site. The most promising new structures, if any, were also relaxed in r²SCAN, and count where it finds them clearly lower. A still lower one isn't ruled out.", "The remaining notes are on the crystal's structure and ground state.", "The gap in r²SCAN is typically 20 to 30% too narrow, by our tests."], "caution": "Some of these results are doubtful; see the notes after them.", "structure": {"cell": {"a": 6.999, "b": 9.562, "c": 6.533}, "sites": [["Ca", "4c", 0.0908, 0.25, 0.4681], ["Hf", "4a", 0, 0, 0], ["S", "4c", 0.4672, 0.25, 0.622], ["S", "8d", 0.1911, 0.5616, 0.6841]], "relaxed_in": "r²SCAN", "starting_structure": "a calculated one from the Materials Project"}, "values": {"host_band_gap_eV": 2.34, "stable_charges": [4, 2, 0, -4], "transition_levels": [{"charges": "+4/+2", "above_valence_band_eV": null, "below_conduction_band_eV": null}, {"charges": "+2/0", "above_valence_band_eV": 0.57, "below_conduction_band_eV": 1.77}, {"charges": "0/-4", "above_valence_band_eV": 1.23, "below_conduction_band_eV": 1.11}]}, "ground_state": {"method": "r²SCAN", "program": "our DFT code", "energy_above_hull_meV_per_atom": 30, "magnetic_order": "none"}, "notes_on_the_results": {"notes": ["VASP then ran HSE06 on ten of the defect's structures and on the perfect cell, with the atoms held. Those are the states that were stable in r²SCAN or might become so, and the hybrid hasn't tested any other charge. The valence-band top is the perfect cell's highest level, moved by r²SCAN's step from its k-point to the true top, and the gap of 2.3 eV is HSE06's by our DFT code. These values leave out spin–orbit coupling, which narrows the ground state's gap by 0.06 eV.", "A hybrid can put a charge's structures and spins in another order than r²SCAN does, and tends to favour bonds between anions. So any other one that r²SCAN had relaxed was to be repeated too, if by r²SCAN's differences of energy it would come within 0.2 eV of being stable in HSE06, or within 0.8 eV where it has more such bonds than r²SCAN's choice. None came so near.", "As the Fermi level rises through the gap, the defect's charge goes from +4 to +2, then 0, then −4. (+2/0) lies 0.57 eV above the valence-band top and 1.77 eV below the conduction-band bottom. It takes more than one electron at once (negative U), and there the charge +1 lies 0.53 eV higher. (0/−4) lies 1.23 eV above the valence-band top and 1.11 eV below the conduction-band bottom. It takes more than one electron at once (negative U), and there the charge −1 lies 0.65 eV higher, −2 lies 0.47 eV higher and −3 lies 0.48 eV higher.", "At a charge of −4, its 6 nearest S (at first 2.53 Å away) move about 0.1 Å outwards. At a charge of 0, one S atom nearby moves 2.1 Å towards the site, and then has 2 S at 2.07 to 2.10 Å. At a charge of +2, one S atom nearby moves 3.1 Å, into the empty site, and then has 3 S at 2.07 to 2.15 Å. At a charge of +4, one S atom nearby moves 2.8 Å, into the empty site, and then has 3 S at 2.01 to 2.19 Å, and 6 atoms have between them formed 4 S–S bonds of 2.01 to 2.19 Å.", "At a charge of +2 and +4 it has in effect become S on Hf's site beside a vacancy of S. No barrier to that change was calculated, so a plain vacancy may persist, with other levels. Only the nearest neighbours are listed, so longer bonds may be left out.", "At one or more charges, the potentials at the distant atoms, on which the correction for the supercell's size is aligned, disagree among themselves. So that correction is unusually uncertain there, and the values that it's likeliest to spoil aren't given."]}, "run_times": {"this_property": ["Our DFT code, r²SCAN single point (20 atoms, 24 k-points): 15 s on 4 vCPUs (AMD EPYC).", "Our DFT code, HSE06 single point with band energies (20 atoms, 24 k-points, bands at 4 k-points): 3.3 min on 16 vCPUs (AMD EPYC).", "Our DFT code, r²SCAN single point with band energies (20 atoms, 54 k-points, bands at 4 k-points): 21 s on 4 vCPUs (AMD EPYC).", "Our DFT code, r²SCAN DFPT Γ-point phonons, permittivity and Born charges with their ground state (20 atoms, 36 k-points, further k-points of its own for the field's response): 2.5 min on 16 vCPUs (AMD EPYC).", "pydefect, finite-size charge corrections, 82 runs: 1 to 5 s each on 4 vCPUs, summing to 3.0 min.", "Its runs, timed or not, include those on the perfect crystal, and the semilocal search for the defect's structures."]}}